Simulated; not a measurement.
{"formula": "MgSb2O4", "space_group": "P4_2/mbc", "property": "dielectric response", "method": {"name": "r²SCAN perturbation theory, at 0 K", "program": "dft", "known_error": "In our tests against measurements, in r²SCAN, electronic permittivities of main-group and closed-shell compounds were typically 4% too high (65 crystals), and static ones under 20 were 4% off (85, mostly measured at room temperature)."}, "notes": ["The indices and the reflectance, at normal incidence, hold well below the gap and above the vibrations, and the polarisability is by Clausius and Mossotti's relation. A single permittivity is a mean over directions, and the single index and the reflectance follow from the mean electronic permittivity. The principal indices are listed lowest first, and the birefringence is their spread.", "Tensors have x along a and y in the plane of a and b, and a Born tensor is that of the atom at its site's listed position, with a row for each direction of the field. An element's sites are numbered in the structure's order.", "The listed frequencies are harmonic, at Γ and transverse, with each degenerate set given once. Stability away from Γ wasn't calculated.", "The values leave out spin–orbit coupling.", "The remaining notes are on the crystal's structure and ground state.", "The gap in r²SCAN is typically 20 to 30% too narrow, by our tests."], "structure": {"cell": {"a": 8.506, "c": 5.957}, "sites": [["Mg", "4d", 0, 0.5, 0.25], ["Sb", "8h", 0.1651, 0.1751, 0], ["O", "8g", 0.1773, 0.6773, 0.25], ["O", "8h", 0.1341, 0.4002, 0]], "relaxed_in": "r²SCAN", "starting_structure": "a calculated one from the Materials Project"}, "values": {"static_permittivity": 9.07, "electronic_permittivity": 4.2, "ionic_permittivity": 4.86, "refractive_index": 2.05, "principal_refractive_indices": [2.023, 2.023, 2.104], "birefringence": 0.081, "reflectance_below_the_gap": 0.119, "electronic_polarisability_Å3_per_formula_unit": 13.3, "static_permittivity_tensor": [[8.34, 0, 0], [0, 8.34, 0], [0, 0, 10.5]], "electronic_permittivity_tensor": [[4.09, 0, 0], [0, 4.09, 0], [0, 0, 4.43]], "born_charges_e": [{"site": "Mg", "mean": 2.2, "tensor": [[2.31, -0.16, 0], [-0.16, 2.31, 0], [0, 0, 2.0]]}, {"site": "Sb", "mean": 3.07, "tensor": [[2.58, -0.44, 0], [-0.52, 3.13, 0], [0, 0, 3.5]]}, {"site": "O1", "mean": -2.13, "tensor": [[-1.71, 0.03, 0.55], [0.03, -1.71, -0.55], [1.05, -1.05, -2.97]]}, {"site": "O2", "mean": -2.04, "tensor": [[-1.46, 0.34, 0], [-0.12, -3.14, 0], [0, 0, -1.53]]}], "infrared_active_frequencies_cm-1": [93, 107, 117, 156, 195, 211, 284, 306, 367, 414, 415, 508, 564, 612, 646, 709], "permittivity_that_each_adds": [0.73, 0.01, 0.88, 0.0, 0.02, 0.0, 0.09, 0.03, 1.03, 0.44, 0.08, 0.36, 0.7, 0.0, 0.45, 0.02], "other_optical_frequencies_cm-1": [57, 62, 68, 88, 110, 117, 129, 133, 137, 138, 166, 169, 176, 181, 185, 196, 216, 270, 282, 296, 299, 305, 325, 360, 383, 389, 414, 439, 441, 448, 450, 480, 490, 493, 524, 536, 562, 563, 611, 665, 689, 694, 736, 751], "highest_polar_longitudinal_frequency_cm-1": 730}, "ground_state": {"method": "r²SCAN", "program": "dft", "energy_above_hull_meV_per_atom": 0, "magnetic_order": "none"}, "notes_on_the_results": {"notes": ["Of the 4.86 that the ions add to the mean permittivity, 1.03 comes from the vibration at 367 cm⁻¹ (kinetic energy 49% Mg and 47% O), 0.88 from that at 117 cm⁻¹ (67% O, 17% Sb and 16% Mg) and 0.73 from that at 93 cm⁻¹ (83% Sb and 15% O). The polar vibrations' mean frequency, weighted by what each adds and taken over inverse squares, is 171 cm⁻¹.", "The lowest optical vibration's kinetic energy is 89% Sb and 11% O, and the highest one's 93% O.", "The structure's symmetry forbids piezoelectricity."]}, "run_times": {"this_property": ["r²SCAN DFPT Γ-point phonons, permittivity and Born charges with their ground state (28 atoms, 54 k-points, further k-points of its own for the field's response): 5.7 min on 4 vCPUs (AMD EPYC 9R45)."]}}